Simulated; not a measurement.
{"formula": "KNdTe2", "space_group": "R-3m", "property": "band gap under pressure", "method": {"name": "r²SCAN+rVV10, from cells of slightly less and more volume with the shape and atoms relaxed, at 0 K", "program": "our DFT code", "known_error": "In our tests of r²SCAN on nine mostly stiff crystals without moments, the gap's dE/d ln V was on average 1.0 eV from the measured one and its dE/dP 7 meV per GPa, though a soft crystal's error per GPa can be many times that; none of those tests used our PAW files with 4f in the core."}, "notes": ["With 4f held in the core, the band edges are those of the other electrons, and the real crystal may have a 4f level between them.", "The slopes leave out spin–orbit coupling, which can change them.", "The remaining notes are on the crystal's structure and ground state.", "Nd is calculated as trivalent, with its 4f electrons held in the core, so their moment and levels are left out. Its PAW file is pslibrary's, regenerated with an added f projector that was set by agreement with VASP.", "The gap in r²SCAN+rVV10 is typically 20 to 30% too narrow, by our tests.", "With spin–orbit coupling a gap in r²SCAN+rVV10 is usually too narrow, so it needn't be nearer the real one than the gap without.", "The ground state's values with spin–orbit coupling are our DFT code's without it, plus the changes that VASP finds in r²SCAN, since our DFT code can't add it with our PAW files that hold 4f electrons in the core."], "caution": "The crystal's structure or ground state is in some doubt; see the notes after the results.", "structure": {"cell": {"a": 4.583, "c": 24.335}, "sites": [["K", "3a", 0, 0, 0], ["Nd", "3b", 0, 0, 0.5], ["Te", "6c", 0, 0, 0.2395]], "relaxed_in": "r²SCAN+rVV10", "starting_structure": "a measured one from the Crystallography Open Database"}, "values": {"gap_slope_with_pressure_meV_per_GPa": -79.0, "gap_slope_with_log_volume_eV": 2.37, "least_direct_gap_slope_with_log_volume_eV": 1.98, "hydrostatic_bulk_modulus_GPa": 30.0}, "ground_state": {"method": "r²SCAN+rVV10", "program": "our DFT code", "energy_above_hull_meV_per_atom": 0, "band_gap_eV": 1.5, "band_gap_with_spin_orbit_eV": 1.21, "magnetic_order_without_4f_moments": "none"}, "notes_on_the_results": {"notes": ["With 2% less and more volume (steps of 0.02 in ln V), and the shape and atoms relaxed, the pressure changes by +0.63 and −0.57 GPa, which is a bulk modulus of 30.0 GPa. Each 1% of volume changes a by 0.29% and c by 0.43%.", "The r²SCAN+rVV10 gap changes by −49 meV when squeezed and by +46 meV when stretched, so dE/d ln V is 2.37 eV and dE/dP is −79.0 meV per GPa.", "The least direct gap changes by −41 meV when squeezed and by +39 meV when stretched, so its dE/d ln V is 1.98 eV and its dE/dP is −66.0 meV per GPa.", "The remaining notes are on the crystal's structure and ground state.", "The ground state's band edges weren't searched for again with spin–orbit coupling, so its gap with that may be too wide."]}, "run_times": {"this_property": ["Our DFT code, r²SCAN+rVV10 relaxation in a fixed cell, 5 runs (4 atoms, 256 k-points): from 12 s (1 step) to 20 s (3 steps) on 4 vCPUs (AMD EPYC), summing to 78 s.", "Our DFT code, r²SCAN+rVV10 single point with band energies, 3 runs (4 atoms, 64 k-points, bands at 39 k-points): 8 to 10 s each on 4 vCPUs (AMD EPYC), summing to 28 s.", "Together these used 7.1 vCPU-minutes."]}}